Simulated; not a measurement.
{"formula": "ScCr4Al8", "space_group": "I4/mmm", "property": "plasma frequency and Fermi velocity", "method": {"name": "r²SCAN", "program": "The DFT code and BoltzTraP2 26.3.1", "known_error": "In our tests on 28 metals, its plasma frequencies missed the measured ones by 13% in the median and were mostly too high, most of all in the magnets Fe and FeSn, at 1.7 and 2.6 times the measured."}, "notes": ["BoltzTraP2 interpolated the bands from 357 irreducible k-points. The sums over the Fermi surface are at 300 K, without spin–orbit coupling. The plasma frequency is Drude's, unscreened. All electrons are taken to have one mean free path λ, which isn't calculated. Correlations that make electrons heavier are left out.", "These are the figures of the magnetic order that is given, and can change much with that order.", "The remaining notes are on the crystal's structure and ground state.", "r²SCAN puts the magnetic metals Cr, Fe and Co too low in energy beside many of their compounds, so one that has been made can seem unstable, most of all where that element is among its competing phases.", "r²SCAN can give a metal moments that are too large, or that the real one lacks, and can choose the wrong order."], "values": {"plasma_frequency_eV": 2.23, "rms_fermi_velocity_1e5_m_per_s": 2.98, "resistivity_times_mean_free_path_1e-16_ohm_m2": 31.5, "lowest_plasma_frequency_eV": 1.59, "highest_plasma_frequency_eV": 2.49, "resistivity_times_mean_free_path_along_best_axis_1e-16_ohm_m2": 25.5, "resistivity_times_mean_free_path_along_worst_axis_1e-16_ohm_m2": 59.9}, "structure": {"cell": {"a": 8.918, "c": 5.155}, "sites": [["Sc", "2a", 0, 0, 0], ["Cr", "8f", 0.25, 0.25, 0.25], ["Al", "8i", 0.3458, 0, 0], ["Al", "8j", 0.2773, 0.5, 0]], "relaxed_in": "r²SCAN", "starting_structure": "a guess, made by putting other elements into another crystal's structure, and relaxing or resizing it with learned potentials"}, "ground_state": {"method": "r²SCAN", "program": "dft", "energy_above_hull_meV_per_atom": 39, "magnetic_order": "antiferromagnetic"}, "notes_on_the_results": {"notes": ["The plasma frequency is 2.49 eV in the ab plane and 1.59 along c, with a root mean square of 2.23. On their own k-mesh, these sums have 0.34 states per eV and atom at the Fermi level.", "The resistivity times λ is 25.5 × 10⁻¹⁶ Ω m² in the ab plane and 59.9 along c, with a harmonic mean of 31.5."]}, "run_times": {"this_property": ["r²SCAN single point with band energies, 7 runs (26 atoms, 250 k-points, spin-polarised): from 28 s (bands at 30 k-points) to 1.8 min (bands at 320 k-points) on 16 vCPUs (AMD EPYC), summing to 7.5 min.", "BoltzTraP2, band interpolation and Boltzmann transport, 4 runs (26 atoms): from 4 s (12 bands, 30 irreducible k-points) to 6 s (18 bands, 357 irreducible k-points) on 4 vCPUs (AMD EPYC), summing to 19 s.", "Together these used 2.0 vCPU-hours."]}}